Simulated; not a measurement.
{"formula": "Cr3Ni4Rh4", "space_group": "Immm", "property": "relaxed structure and formation energy", "method": {"name": "r²SCAN", "program": "dft", "known_error": "On magnetic metals in our tests, it missed measured formation enthalpies by 0.08 eV per atom and volumes by 2% on average. Its competing phases and elements may have used any of our builds. Put on one zero, their energies agreed within 0.13 meV per atom in nine of ten, but about one magnetic run in fifty ended in another state."}, "notes": ["A learned potential took the relaxation's first steps, and DFT finished it. No distortion of lower symmetry was looked for, except any that an order of spins or orbitals brings, so the crystal may be unstable against one.", "The hull is built from a list of measured and predicted phases of these elements, in the same method. Most of those were relaxed by a learned potential and then loosely by DFT, which in a few left the potential's cell as it was.", "In our tests the cohesive energies of 22 transition metals missed by 0.4 eV per atom on average, and a compound carries its elements' errors in proportion.", "The states at the Fermi level are averaged over about 0.1 eV.", "A label such as Cr1 counts that element's sites, in the structure's order.", "The formation energy is relative to antiferromagnetic bcc Cr, ferromagnetic fcc Ni and fcc Rh.", "Our list of phases has no other structure of this formula, so none was compared.", "r²SCAN puts the magnetic metals Cr, Fe and Co too low in energy beside many of their compounds, so one that has been made can seem unstable, most of all where that element is among its competing phases. In our tests, the formation energies of CoSb, Co₂P, Zr₂Co, HfCo₂, FeGe, FeSi and Cr₃Si lay about 0.1 to 0.2 eV per atom above measured ones, but those of Pt's alloys with Cr or Fe (CrPt₃, FePt, FePt₃ and Fe₃Pt) lay about as far below.", "r²SCAN can give a metal moments that are too large, or that the real one lacks, and can choose the wrong order."], "structure": {"cell": {"a": 2.649, "b": 3.574, "c": 28.835}, "sites": [["Cr", "2a", 0, 0, 0], ["Cr", "4i", 0, 0, 0.3633], ["Ni", "4i", 0, 0, 0.0934], ["Ni", "4i", 0, 0, 0.2701], ["Rh", "4i", 0, 0, 0.1828], ["Rh", "4i", 0, 0, 0.4522]], "relaxed_in": "r²SCAN", "before_relaxation": {"source": "a calculated one from the Alexandria database", "space_group": "Immm", "cell": {"a": 2.627, "b": 3.607, "c": 28.656}, "sites": [["Cr", "2a", 0, 0, 0], ["Cr", "4i", 0, 0, 0.364], ["Ni", "4i", 0, 0, 0.0928], ["Ni", "4i", 0, 0, 0.2707], ["Rh", "4i", 0, 0, 0.181], ["Rh", "4i", 0, 0, 0.4527]]}}, "values": {"formation_energy_eV_per_atom": -0.027, "energy_above_hull_meV_per_atom": 69, "cohesive_energy_eV_per_atom": 4.65, "band_gap_eV": 0.0, "states_at_fermi_level_per_eV_per_atom": 1.02, "unenhanced_sommerfeld_coefficient_mJ_per_K2_per_mol_of_atoms": 2.39, "density_g_per_cm3": 9.76, "volume_Å3_per_atom": 12.41, "magnetic_order": "ferrimagnetic", "kind_of_order_is_decided_in_this_method": null, "net_moment_μB_per_formula_unit": 2.28, "dimensions_of_bonding": 3, "is_polar": false, "nearest_neighbours_Å": {"Ni–Ni": 2.51, "Ni–Rh": 2.52, "Cr–Ni": 2.55, "Cr–Rh": 2.56}, "neighbours": {"Cr1": "8 Rh at 2.62 Å, 2 Cr at 2.65 Å and 2 Ni at 2.69 Å [cuboctahedron]", "Cr2": "5 Ni (4 at 2.55 and 1 at 2.69 Å), 5 Rh (1 at 2.56 and 4 at 2.59 Å) and 2 Cr at 2.65 Å [cuboctahedron]", "Ni1": "5 Cr (4 at 2.55 and 1 at 2.69 Å), 5 Rh at 2.58 Å and 2 Ni at 2.65 Å [cuboctahedron]", "Ni2": "6 Ni (4 at 2.51 and 2 at 2.65 Å), 5 Rh (1 at 2.52 and 4 at 2.61 Å) and 1 Cr at 2.69 Å [cuboctahedron]", "Rh1": "6 Ni (1 at 2.52, 1 at 2.58 and 4 at 2.61 Å), 4 Cr at 2.59 Å and 2 Rh at 2.65 Å [cuboctahedron]", "Rh2": "5 Cr (1 at 2.56 and 4 at 2.62 Å), 4 Ni at 2.58 Å and 3 Rh (2 at 2.65 and 1 at 2.76 Å) [cuboctahedron]"}, "lowest_mixture_of_other_formulas": [{"formula": "CrRh", "space_group": "P4/mmm", "share_of_atoms": 0.455, "formation_energy_eV_per_atom": -0.15, "structure_is_by_analogy": true}, {"formula": "Ni", "share_of_atoms": 0.364}, {"formula": "CrRh3", "space_group": "Pm-3m", "share_of_atoms": 0.182, "formation_energy_eV_per_atom": -0.155, "structure_is_from": "the Materials Project"}], "energy_above_that_mixture_meV_per_atom": 69}, "run_times": {"relaxation_and_ground_state": ["The learned potential PET-OMat, first guess at the structure, which DFT may not use (11 atoms): 12 s on 4 vCPUs (AMD EPYC).", "r²SCAN single point, 4 runs (spin-polarised): from 3.2 min (22 atoms, 120 k-points, light settings) to 39 min (22 atoms, 140 k-points) on 4 vCPUs (Intel Xeon), summing to 75 min.", "r²SCAN single point, 2 runs (spin-polarised, light settings): 94 s (11 atoms, 240 k-points) and 1.9 min (22 atoms, 196 k-points) on 16 vCPUs (Intel Xeon).", "r²SCAN relaxation, 3 runs (spin-polarised): from 37 s (11 atoms, 320 k-points, 7 steps) to 2.7 min (22 atoms, 140 k-points, 6 steps) on 16 vCPUs (Intel Xeon), summing to 5.5 min.", "r²SCAN single point, 4 runs (11 atoms, 240 k-points, light settings): from 23 s to 85 s (spin-polarised) on 4 vCPUs (Intel Xeon), summing to 3.2 min.", "r²SCAN single point, 8 runs (spin-polarised): from 17 s (11 atoms, 392 k-points, light settings) to 2.1 min (22 atoms, 196 k-points, light settings) on 16 vCPUs (Intel Xeon), summing to 7.0 min.", "r²SCAN single point, with its SCF unconverged (11 atoms, 240 k-points, spin-polarised, light settings): 7.9 min on 4 vCPUs (Intel Xeon).", "r²SCAN relaxation (22 atoms, 140 k-points, spin-polarised, 5 steps): 3.1 min on 16 vCPUs (Intel Xeon).", "r²SCAN single point (22 atoms, 360 k-points, spin-polarised): 6.9 min on 4 vCPUs (Intel Xeon).", "r²SCAN single point (22 atoms, 360 k-points, spin-polarised): 3.8 min on 16 vCPUs (Intel Xeon).", "r²SCAN relaxation, with its SCF unconverged (22 atoms, 140 k-points, spin-polarised): 4.0 min on 16 vCPUs (Intel Xeon).", "r²SCAN relaxation (22 atoms, 140 k-points, spin-polarised, 7 steps): 69 min on 32 vCPUs (Intel Xeon).", "r²SCAN single point with band energies, 2 runs (22 atoms, 360 k-points, bands at 165 k-points, spin-polarised): 5.3 to 6.4 min each on 16 vCPUs (Intel Xeon).", "Together these used 53 vCPU-hours."]}}